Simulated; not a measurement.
{"formula": "Li4CrMoO6", "space_group": "C2", "property": "effective masses", "method": {"name": "r²SCAN+U without spin–orbit coupling or phonons, as the bare bands' conductivity masses, averaged over each edge's carriers at 300 K", "program": "The DFT code and BoltzTraP2 26.3.1"}, "notes": ["A carrier's mass is the harmonic mean over directions.", "The distance to the next band is the least at one k-point, among the states within 0.1 eV of the edge.", "The moments are held in their order, which a real crystal may have lost at 300 K. Another order, even of nearly the same energy, can halve or double a heavy mass.", "Values are capped at 50 mₑ. A heavier mass is only rough, and the interpolation's noise can make it far too light.", "These masses can depend strongly on the U, and with the same U two codes differed by a quarter in one of our tests. Real carriers in such a crystal may hop as small polarons, which are left out.", "The remaining notes are on the crystal's structure and ground state.", "The gap in r²SCAN+U may be too narrow, but a U on Mo or W can also open a gap in a crystal that is really a metal.", "r²SCAN+U can choose the wrong magnetic order, or give one to a crystal that really has none."], "caution": "Some of these results are doubtful; see the notes after them.", "structure": {"cell": {"a": 5.043, "b": 8.856, "c": 5.06, "beta": 108.49}, "sites": [["Li", "2a", 0, 0, 0], ["Li", "2a", 0, 0.3155, 0], ["Li", "2a", 0, 0.6324, 0], ["Li", "2b", 0, 0.1452, 0.5], ["Cr", "2b", 0, 0.4887, 0.5], ["Mo", "2b", 0, 0.8156, 0.5], ["O", "4c", 0.2287, 0.651, 0.737], ["O", "4c", 0.2422, 0.8274, 0.2772], ["O", "4c", 0.2479, 0.4769, 0.2665]], "relaxed_in": "r²SCAN+U (U = 1 eV on Cr and 2.7 eV on Mo)", "starting_structure": "a calculated one from the Open Quantum Materials Database"}, "values": {"electron_mass_mₑ": 6.8, "electron_masses_by_direction_mₑ": {"along a": 3.3, "along b": 7.9, "normal to the ab plane": "over 50"}, "electron_density_of_states_mass_mₑ": 9.4, "effective_density_of_conduction_states_at_300_K_per_cm3": 7.2e+20, "distance_to_the_next_conduction_band_of_its_spin_eV": 0.07, "hole_mass_mₑ": 18, "hole_masses_by_direction_mₑ": {"along b": 8.4, "at 20° from the normal to the bc plane": 29, "at 20° from c": "over 50"}, "hole_density_of_states_mass_mₑ": 21, "effective_density_of_valence_states_at_300_K_per_cm3": 2.5e+21, "distance_to_the_next_valence_band_of_its_spin_eV": 0.35}, "ground_state": {"method": "r²SCAN+U", "program": "dft", "energy_above_hull_meV_per_atom": 21, "magnetic_order": "antiferromagnetic"}, "notes_on_the_results": {"notes": ["Electrons: 3.29 mₑ along a, 7.87 along b and 91 normal to the ab plane, with a harmonic mean of 6.79. Their density-of-states mass, with all bands and valleys, is 9.37 mₑ. At the edge's own wavevector, the next band of its spin lies 0.24 eV higher. Among the states within 0.1 eV of the edge, that vertical distance falls to about 0.07 eV.", "Holes: 8.41 mₑ along b, 29.4 at 20° from the normal to the bc plane and 73 at 20° from c, with a harmonic mean of 18.0. Their density-of-states mass, with all bands and valleys, is 21.4 mₑ. At the edge's own wavevector, the next band of its spin lies 0.46 eV lower. Among the states within 0.1 eV of the edge, that vertical distance falls to about 0.35 eV.", "The magnetic cell is twice as large as the crystal's primitive cell. That folds the bands, so the next band can be the same one, brought from another wavevector."], "on_the_method": {"known_error": "We have no test on magnets or on bands as narrow as its electrons' and holes', whose masses depend strongly on the functional and the U, and whose real carriers often hop as small polarons."}}, "run_times": {"this_property": ["r²SCAN+U single point with band energies, 5 runs (24 atoms, 225 k-points, spin-polarised): from 16 s (bands at 1 k-point) to 3.9 min (bands at 320 k-points) on 16 vCPUs, summing to 9.6 min.", "BoltzTraP2, band interpolation and Boltzmann transport (24 atoms, 8 bands, 337 irreducible k-points): 6 s on 4 vCPUs (AMD EPYC).", "Together these used 2.6 vCPU-hours."]}}